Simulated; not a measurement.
{"formula": "Rb2Cu2TiS4", "space_group": "P4_2/mcm", "property": "relaxed structure and ground state", "method": {"name": "AM05", "program": "VASP 6.6.1", "in_general": "The crystal is relaxed with density functional theory in VASP, a plane-wave PAW code, using AM05, a GGA functional, with spin. DFT starts from a learned potential's guess (PET-MAD or PET-OMat) where that lies near the starting structure, and from the starting structure too where the guess goes far. A few collinear magnetic orders are tried wherever a moment survives, and the relaxation keeps the starting symmetry unless such an order lowers it. All this is at 0 K, for perfectly ordered crystals, without zero-point energy, spin–orbit coupling, a Hubbard U or long-range dispersion forces. VASP gives the energies, forces and stresses, and our own optimiser moves the atoms and the cell, with the stress corrected for the finite cutoff."}, "structure": {"cell": {"a": 5.554, "c": 13.281}, "sites": [["Rb", "4i", 0.2584, 0.2584, 0], ["Cu", "4e", 0, 0.5, 0.25], ["Ti", "2b", 0, 0, 0.25], ["S", "8o", 0.2399, 0.2399, 0.3447]], "relaxed_in": "AM05", "starting_structure": "a measured one from the Crystallography Open Database", "before_relaxation": {"space_group": "P4_2/mcm", "cell": {"a": 5.605, "c": 13.154}, "sites": [["Rb", "4i", 0.2631, 0.2631, 0], ["Cu", "4e", 0, 0.5, 0.25], ["Ti", "2b", 0, 0, 0.25], ["S", "8o", 0.2368, 0.2368, 0.348]]}}, "values": {"volume_Å3_per_atom": 22.76, "density_g_per_cm3": 3.84, "band_gap_eV": 1.66, "least_direct_gap_eV": 1.91, "magnetic_order": "none"}, "measured": ["Measured at 153 K: a = 5.605 Å and c = 13.154 Å (Huang and Ibers, Inorganic Chemistry, 2001; COD 4319681). The relaxed volume is 0.9% smaller. In the measured cell, the relaxed fractional coordinates put every atom within 0.05 Å of its measured place."], "notes_on_the_results": {"notes": ["Relaxed Rb₂Cu₂TiS₄: space group P4_2/mcm, 18 atoms in the primitive cell, 22.76 Å³ per atom, 3.84 g/cm³", "Neighbours: Rb has 8 S (4 at 3.45 and 4 at 3.47 Å) [RbS₈ cube]. Cu has 4 S at 2.33 Å and 2 Ti at 2.78 Å [CuS₄ tetrahedron, angles 103 to 115°]. Ti has 4 S at 2.27 Å and 4 Cu at 2.78 Å [TiS₄ tetrahedron]. S has 1 Ti at 2.27 Å, 2 Cu at 2.33 Å and 4 Rb (2 at 3.45 and 2 at 3.47 Å). The shortest Rb–Rb distance is 3.80 Å, Rb–Cu 3.86 Å, Rb–Ti 3.89 Å and Cu–Cu 3.93 Å.", "Elemental S couldn't be calculated in AM05, so there is no formation energy.", "Magnetism: no moments survive from a start with parallel spins.", "Band gap (AM05): 1.66 eV, indirect, from M to Γ. The least direct gap is 1.91 eV, at a point near k = (0.04, 0.04, 0). Here k is in the reciprocal axes of the conventional cell."]}, "run_times": {"this_calculation": ["VASP, AM05 single point, 2 runs (18 atoms): 79 s (64 k-points) and 2.1 min (16 k-points, spin-polarised, light settings) on 32 vCPUs (AMD EPYC).", "The learned potential PET-OMat, finite-difference Hessian to precondition DFT's relaxation (18 atoms): 8 s on 4 vCPUs (Intel Xeon).", "VASP, AM05 relaxation (18 atoms, 16 k-points, 5 steps): 3.0 min on 32 vCPUs (AMD EPYC).", "VASP, AM05 single point with band energies (18 atoms, 32 k-points, bands at 44 k-points): 2.7 min on 32 vCPUs (AMD EPYC).", "Together these used 4.9 vCPU-hours."]}}